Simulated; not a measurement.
{"formula": "LiFe(SeO4)2", "space_group": "C2/m", "property": "effective masses", "method": {"name": "r²SCAN+U without spin–orbit coupling or phonons, as the bare bands' conductivity masses, averaged over each edge's carriers at 300 K", "program": "The DFT code and BoltzTraP2 26.3.1"}, "notes": ["A carrier's mass is the harmonic mean over directions.", "The distance to the next band is the least at one k-point, among the states within 0.1 eV of the edge.", "The masses are averaged over magnetic domains.", "The moments are held in their order, which a real crystal may have lost at 300 K. Another order, even of nearly the same energy, can halve or double a heavy mass.", "Values are capped at 50 mₑ. A heavier mass is only rough, and the interpolation's noise can make it far too light.", "These masses can depend strongly on the U, and with the same U two codes differed by a quarter in one of our tests. Real carriers in such a crystal may hop as small polarons, which are left out.", "The remaining notes are on the crystal's structure and ground state.", "In our tests on oxides, the gap in r²SCAN with a U missed measured ones by 0.5 eV on average, and was about as often too wide as too narrow.", "r²SCAN+U can choose the wrong magnetic order, or give one to a crystal that really has none."], "caution": "Some of these results are doubtful; see the notes after them.", "structure": {"cell": {"a": 8.171, "b": 5.449, "c": 6.567, "beta": 92.33}, "sites": [["Li", "2a", 0, 0, 0], ["Fe", "2c", 0, 0, 0.5], ["Se", "4i", 0.3478, 0, 0.2582], ["O", "4i", 0.2416, 0, 0.0477], ["O", "4i", 0.2381, 0, 0.4641], ["O", "8j", 0.03, 0.2546, 0.7274]], "relaxed_in": "r²SCAN+U (U = 2.5 eV on Fe)", "starting_structure": "a calculated one, made by putting other elements into a structure from the Materials Project or the Crystallography Open Database and relaxing it with the learned potential PET-OMat"}, "values": {"electron_mass_mₑ": 9.6, "electron_masses_by_direction_mₑ": {"along a": 4.8, "along b": 10, "normal to the ab plane": "over 50"}, "electron_density_of_states_mass_mₑ": 12, "effective_density_of_conduction_states_at_300_K_per_cm3": 1e+21, "distance_to_the_next_conduction_band_of_its_spin_eV": 0.13, "hole_mass_mₑ": 3.3, "hole_masses_by_direction_mₑ": {"along b": 1.6, "at 15° from the normal to the ab plane": 4.8, "at 15° from a": 18}, "hole_density_of_states_mass_mₑ": 4.9, "effective_density_of_valence_states_at_300_K_per_cm3": 2.7e+20, "distance_to_the_next_valence_band_of_its_spin_eV": 0.18}, "ground_state": {"method": "r²SCAN+U", "program": "dft", "energy_above_hull_meV_per_atom": 6, "magnetic_order": "antiferromagnetic"}, "notes_on_the_results": {"notes": ["Electrons: 4.81 mₑ along a, 10.1 along b and 150 normal to the ab plane, with a harmonic mean of 9.58. Their density-of-states mass, with all bands and valleys, is 11.6 mₑ. At the edge's own wavevector, the next band of its spin lies 0.24 eV higher. Among the states within 0.1 eV of the edge, that vertical distance falls to about 0.13 eV.", "The magnetic cell is twice as large as the crystal's primitive cell. That folds the bands, so the next band can be the same one, brought from another wavevector."], "on_the_method": {"known_error": "We have no test on magnets or on bands as narrow as its electrons' and holes', whose masses depend strongly on the functional and the U, and whose real carriers often hop as small polarons."}}, "run_times": {"this_property": ["r²SCAN+U single point with band energies, 5 runs (24 atoms, 150 k-points, spin-polarised): from 45 s (bands at 168 k-points) to 2.1 min (bands at 320 k-points) on 16 vCPUs, summing to 7.7 min.", "BoltzTraP2, band interpolation and Boltzmann transport (24 atoms, 14 bands, 542 irreducible k-points): 11 s on 4 vCPUs (AMD EPYC).", "Together these used 2.1 vCPU-hours."]}}